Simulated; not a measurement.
{"formula": "MoC3OS2Cl7", "space_group": "Pc", "property": "electric field gradients and quadrupole couplings", "method": {"name": "r²SCAN+U+rVV10 (U = 2.7 eV on Mo)", "program": "dft", "known_error": "In our tests on 74 crystals, none a known magnet or with a U, 83 quadrupole couplings lay typically 10% from the measured ones, but small ones can be far off, and in four salts with nearly degenerate d orbitals Fe's Mössbauer splittings were mostly 1.6 to 3 times too large."}, "notes": ["The gradients are for atoms at rest. Vzz is the tensor's principal value of largest size. A coupling is the size of eQVzz/h, for the isotope's tabulated quadrupole moment Q (Stone, IAEA, INDC(NDS)-0833, 2021). A site's number counts its element's sites in the structure's order.", "The gradients are those of the magnetic state, whose order, uneven filling of the orbitals or slight distortion can give a site a gradient or an asymmetry that the structure's symmetry forbids. Where it makes a site's atoms differ, the largest is given. An NQR line leaves out the hyperfine field of that order, which would split it.", "The remaining notes are on the crystal's structure and ground state.", "r²SCAN+U+rVV10 can choose the wrong magnetic order, or give one to a crystal that really has none.", "A U can give moments to a compound with one d electron that really has none, as it does the metal SrVO₃, and VO₂, whose ions really pair."], "caution": "The crystal's structure or ground state is in some doubt; see the notes after the results.", "values": {"sites": {"Mo": {"Vzz_1e21_V_per_m2": 17.6, "asymmetry": 0.14, "isotope": "95Mo", "quadrupole_coupling_size_MHz": 9.37, "highest_NQR_line_MHz": 2.8}, "C1": {"Vzz_1e21_V_per_m2": -1.84, "asymmetry": 0.36}, "C2": {"Vzz_1e21_V_per_m2": 1.94, "asymmetry": 0.72}, "C3": {"Vzz_1e21_V_per_m2": -1.86, "asymmetry": 0.29}, "O": {"Vzz_1e21_V_per_m2": -1.49, "asymmetry": 0.43, "isotope": "17O", "quadrupole_coupling_size_MHz": 0.925, "highest_NQR_line_MHz": 0.268}, "S1": {"Vzz_1e21_V_per_m2": 19.3, "asymmetry": 0.79, "isotope": "33S", "quadrupole_coupling_size_MHz": 32.4, "highest_NQR_line_MHz": 17.8}, "S2": {"Vzz_1e21_V_per_m2": 19.8, "asymmetry": 0.8, "isotope": "33S", "quadrupole_coupling_size_MHz": 33.2, "highest_NQR_line_MHz": 18.3}, "Cl1": {"Vzz_1e21_V_per_m2": 14.2, "asymmetry": 0.43, "Vzz_axis": "towards a neighbouring Mo", "isotope": "35Cl", "quadrupole_coupling_size_MHz": 28.2, "highest_NQR_line_MHz": 14.5}, "Cl2": {"Vzz_1e21_V_per_m2": 38.4, "asymmetry": 0.21, "Vzz_axis": "towards a neighbouring C", "isotope": "35Cl", "quadrupole_coupling_size_MHz": 76.0, "highest_NQR_line_MHz": 38.3}, "Cl3": {"Vzz_1e21_V_per_m2": 13.5, "asymmetry": 0.47, "Vzz_axis": "towards a neighbouring Mo", "isotope": "35Cl", "quadrupole_coupling_size_MHz": 26.6, "highest_NQR_line_MHz": 13.8}, "Cl4": {"Vzz_1e21_V_per_m2": 39.5, "asymmetry": 0.12, "Vzz_axis": "towards a neighbouring C", "isotope": "35Cl", "quadrupole_coupling_size_MHz": 77.9, "highest_NQR_line_MHz": 39.1}, "Cl5": {"Vzz_1e21_V_per_m2": 14.4, "asymmetry": 0.38, "Vzz_axis": "towards a neighbouring Mo", "isotope": "35Cl", "quadrupole_coupling_size_MHz": 28.4, "highest_NQR_line_MHz": 14.5}, "Cl6": {"Vzz_1e21_V_per_m2": 38.5, "asymmetry": 0.23, "Vzz_axis": "towards a neighbouring C", "isotope": "35Cl", "quadrupole_coupling_size_MHz": 76.1, "highest_NQR_line_MHz": 38.4}, "Cl7": {"Vzz_1e21_V_per_m2": 14.7, "asymmetry": 0.43, "Vzz_axis": "towards a neighbouring Mo", "isotope": "35Cl", "quadrupole_coupling_size_MHz": 29.0, "highest_NQR_line_MHz": 14.9}}}, "structure": {"cell": {"a": 8.227, "b": 9.825, "c": 8.111, "beta": 108.6}, "sites": [["Mo", "2a", 0, 0.2311, 0], ["C", "2a", 0.3794, 0.3147, 0.6447], ["C", "2a", 0.5205, 0.3414, 0.5901], ["C", "2a", 0.5885, 0.2274, 0.5338], ["O", "2a", 0.976, 0.3606, 0.8649], ["S", "2a", 0.3149, 0.1504, 0.642], ["S", "2a", 0.498, 0.074, 0.5475], ["Cl", "2a", 0.0367, 0.3264, 0.2758], ["Cl", "2a", 0.2655, 0.4343, 0.7068], ["Cl", "2a", 0.3021, 0.1911, 0.1035], ["Cl", "2a", 0.6033, 0.4997, 0.5924], ["Cl", "2a", 0.7162, 0.1851, 0.9919], ["Cl", "2a", 0.7496, 0.2327, 0.4495], ["Cl", "2a", 0.9839, 0.0349, 0.8289]], "relaxed_in": "r²SCAN+U+rVV10 (U = 2.7 eV on Mo)", "starting_structure": "a measured one from the Crystallography Open Database"}, "ground_state": {"method": "r²SCAN+U+rVV10", "program": "dft", "energy_above_hull_meV_per_atom": 121, "magnetic_order": "ferromagnetic", "kind_of_order_is_decided_in_this_method": false}, "notes_on_the_results": {"notes": ["By Löwdin's projections, Cl2's p orbital along the axis of Vzz holds 1.19 electrons, and the two across it 1.89 each on average; Cl4's p orbital along the axis of Vzz holds 1.20 electrons, and the two across it 1.92 each on average; Cl6's p orbital along the axis of Vzz holds 1.19 electrons, and the two across it 1.88 each on average. These counts move charge from anions to cations, so they compare only between sites with like neighbours, and to about 0.03 electron. In our tests such counts followed large changes of a gradient, but not always those of about 10%.", "The remaining notes are on the crystal's structure and ground state.", "Its volume ends 5% smaller than in the measured structure from which it began. The calculation leaves out thermal and zero-point expansion.", "The magnetic order is undecided, since the lowest states are too close to rank with confidence.", "The electrons with a U may settle in several states, and this is the lowest that a search found in this cell.", "The gap in r²SCAN+U+rVV10 may be too narrow, but a U on Mo or W can also open a gap in a crystal that is really a metal."]}, "run_times": {"this_property": ["r²SCAN+U+rVV10 single point with electric field gradients (28 atoms, 60 k-points, spin-polarised): 70 s on 16 vCPUs (AMD EPYC).", "r²SCAN+U+rVV10 single point (28 atoms, 60 k-points, spin-polarised): 1.7 min on 16 vCPUs (AMD EPYC).", "Together these used 46 vCPU-minutes."]}}